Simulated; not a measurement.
{"formula": "Bi7O5F11", "space_group": "C2", "property": "relaxed structure and ground state", "method": {"name": "MS2", "program": "VASP 6.6.1", "in_general": "The crystal is relaxed with density functional theory in VASP, a plane-wave PAW code, using MS2, a meta-GGA functional, with spin. DFT starts from a learned potential's guess (PET-MAD or PET-OMat) where that lies near the starting structure, and from the starting structure too where the guess goes far. A few collinear magnetic orders are tried wherever a moment survives, and the relaxation keeps the starting symmetry unless such an order lowers it. All this is at 0 K, for perfectly ordered crystals, without zero-point energy, spin–orbit coupling, a Hubbard U or long-range dispersion forces. VASP gives the energies, forces and stresses, and our own optimiser moves the atoms and the cell, with the stress corrected for the finite cutoff. In our tests, runs on one structure settled in states up to 0.17 eV per atom apart, and volumes were up to 8% too small.", "caveats": ["Spin–orbit coupling, which is left out, may narrow this gap. In our tests on 266 insulators with bismuth, pooled over methods from PBE and r²SCAN to hybrids and G₀W₀, it took 0.45 eV off the gap in the median, and up to 1.7."]}, "structure": {"cell": {"a": 13.465, "b": 5.548, "c": 9.17, "beta": 95.72}, "sites": [["Bi", "2a", 0, 0, 0], ["Bi", "4c", 0.0691, 0.6063, 0.7115], ["Bi", "4c", 0.1262, 0.0217, 0.4213], ["Bi", "4c", 0.1931, 0.5944, 0.1391], ["O", "2b", 0, 0.808, 0.5], ["O", "4c", 0.0584, 0.8227, 0.225], ["O", "4c", 0.1073, 0.7293, 0.9486], ["F", "2b", 0, 0.3014, 0.5], ["F", "4c", 0.059, 0.3313, 0.2178], ["F", "4c", 0.1436, 0.9686, 0.6908], ["F", "4c", 0.1778, 0.2423, 0.9823], ["F", "4c", 0.1902, 0.6565, 0.4647], ["F", "4c", 0.2465, 0.9636, 0.2444]], "relaxed_in": "MS2", "starting_structure": "a measured one from the Crystallography Open Database", "before_relaxation": {"space_group": "C2", "cell": {"a": 13.524, "b": 5.529, "c": 9.189, "beta": 96.17}, "sites": [["Bi", "2a", 0, 0, 0], ["Bi", "4c", 0.0689, 0.6034, 0.7129], ["Bi", "4c", 0.1258, 0.0182, 0.4208], ["Bi", "4c", 0.1939, 0.5904, 0.1396], ["O", "2b", 0, 0.7394, 0.5], ["O", "4c", 0.076, 0.8084, 0.23], ["O", "4c", 0.101, 0.7234, 0.958], ["F", "2b", 0, 0.3204, 0.5], ["F", "4c", 0.053, 0.3134, 0.215], ["F", "4c", 0.141, 0.9934, 0.703], ["F", "4c", 0.181, 0.2354, 0.983], ["F", "4c", 0.195, 0.6744, 0.446], ["F", "4c", 0.245, 0.9864, 0.233]]}}, "values": {"volume_Å3_per_atom": 14.82, "density_g_per_cm3": 8.53, "formation_energy_eV_per_atom": -1.994, "band_gap_eV": 4.11, "least_direct_gap_eV": 4.11, "magnetic_order": "none"}, "measured": ["Measured at 293 K: a = 13.524 Å, b = 5.529 Å, c = 9.189 Å and β = 96.17° (European Journal of Solid State and Inorganic Chemistry 31, 943, 1994; COD 6000685). The relaxed volume is 0.2% smaller. In the measured cell, the relaxed fractional coordinates put the farthest atom 0.37 Å from its measured place. One F atom's nearest neighbours in the measured crystal include O at 2.32 Å, and in the relaxed one those two lie 2.81 Å apart."], "notes_on_the_results": {"notes": ["Relaxed Bi₇O₅F₁₁: space group C2, 23 atoms in the primitive cell, 14.82 Å³ per atom, 8.53 g/cm³", "Neighbours: Bi1 has 4 O (2 at 2.17 and 2 at 2.35 Å) and 4 F (2 at 2.76 and 2 at 2.77 Å). Bi2 has 3 O (1 at 2.22, 1 at 2.29 and 1 at 2.35 Å) and 5 F at 2.26 to 2.93 Å [1 more F at 3.42 Å]. Bi3 has 6 F at 2.22 to 2.69 Å and 2 O at 2.23 and 2.25 Å. Bi4 has 2 O at 2.13 and 2.41 Å and 5 F at 2.31 to 2.66 Å [1 more F at 3.01 Å]. O1 and O2 have 4 Bi at 2.22 to 2.41 Å. O3 has 3 Bi (1 at 2.13, 1 at 2.17 and 1 at 2.29 Å). F1 and F2 have 4 Bi at 2.44 to 2.77 Å. F3 and F6 have 3 Bi at 2.26 to 2.66 Å. F4 has 3 Bi (1 at 2.31, 1 at 2.42 and 1 at 2.76 Å, the nearest two 123° apart). F5 has 4 Bi (1 at 2.22 and 3 at 2.69 to 3.01 Å). The shortest Bi–Bi distance is 3.58 Å.", "DFT ends in this structure both from the starting structure and from a learned potential's guess.", "Formation energy: −1.994 eV per atom, from rhombohedral Bi (space group R-3m), O₂ molecules and F₂ molecules.", "Magnetism: no moments survive from a start with parallel spins.", "Band gap (MS2): 4.11 eV, direct, at the zone-boundary point k = (1, 0, 0). The valence bands are as high at a point near k = (0.77, 0, 0.31), to within 0.01 eV. Spin–orbit coupling, which is left out, may narrow this gap. In our tests on 266 insulators with bismuth, pooled over methods from PBE and r²SCAN to hybrids and G₀W₀, it took 0.45 eV off the gap in the median, and up to 1.7. Here k is in the reciprocal axes of the conventional cell."]}, "run_times": {"this_calculation": ["The learned potential PET-MAD, first guess at the structure, which DFT may not use (23 atoms): 12 s on 4 vCPUs (AMD EPYC).", "VASP, MS2 single point, 2 runs (23 atoms, 16 k-points, spin-polarised, light settings): 12 to 13 min each on 4 vCPUs (AMD EPYC).", "VASP, MS2 single point (23 atoms, 72 k-points): 5.8 min on 16 vCPUs (AMD EPYC).", "The learned potential PET-OMat, finite-difference Hessian to precondition DFT's relaxation, 2 runs (23 atoms): 13 to 14 s each on 4 vCPUs (AMD EPYC).", "VASP, MS2 relaxation, 2 runs (23 atoms): 4.5 min (16 k-points, 3 steps) and 13 min (12 k-points, 10 steps) on 16 vCPUs.", "VASP, MS2 single point with band energies (23 atoms, 30 k-points, bands at 127 k-points): 15 min on 16 vCPUs (Intel Xeon).", "Together these used 12 vCPU-hours."]}}